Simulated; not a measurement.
{"formula": "ZnGa2SeS3", "space_group": "P1", "property": "surface energy and band edges", "of": {"face": "(2 0 1)", "terminations": ["ZnGa2SeS3, with ZnGa2SeS3 at 1.89 Å beneath it as cut", "ZnGa2SeS3, with ZnGa2SeS3 at 1.89 Å beneath it as cut"]}, "method": {"name": "r²SCAN on a slab, with HSE06 for the band edges that are marked so", "program": "dft", "known_error": "In our tests on ten faces, ionisation energies were on average 0.4 eV off in HSE06 and 0.8 in r²SCAN, and up to 1.1 and 1.7 too low (MgO), and seven faces' affinities 0.3 and 0.4 eV off on average, and up to 0.9 and 1.2; the surface energy is untested."}, "notes": ["The band edges are the crystal's own, and leave out the face's states in the gap, which either side may hold.", "The cut breaks 3.7 Ga–S (2.29 to 2.30 Å), 1.2 Ga–Se (2.40 Å), 1.2 Zn–S (2.35 Å) and 1.2 Zn–Se (2.45 Å) bonds per nm², for the two new faces together.", "The slab's two sides end in the same planes, but their atoms may lie differently, so its energy and stress are their means, and any pair of numbers has one for each.", "The slab is bare and stoichiometric. A learned potential (PET-OMat) chose its cut and starting positions, from which r²SCAN relaxed it, with its middle held. A reconstruction may have been missed.", "The remaining notes are on the crystal's structure and ground state.", "The gap in r²SCAN is typically 20 to 30% too narrow, by our tests."], "values": {"mean_surface_energy_J_per_m2": 0.61, "ionisation_energy_eV": [6.6, 6.65], "electron_affinity_eV": [4.01, 4.05], "ionisation_energy_hse06_eV": [6.98, 7.02], "electron_affinity_hse06_eV": [3.81, 3.86], "filled_surface_states_above_valence_top_eV": 0.64, "mean_tensile_surface_stress_averaged_over_directions_N_per_m": 0.1, "outer_atoms_move_out_from_slab_middle_A": [{"S": {"least": -0.02, "greatest": 0.77}, "Zn": -0.31, "Ga": {"least": -0.59, "greatest": -0.33}, "Se": 0.14}, {"S": {"least": -0.03, "greatest": 0.78}, "Zn": -0.51, "Ga": -0.35, "Se": 0.31}]}, "structure": {"cell": {"a": 5.367, "b": 5.395, "c": 6.439, "alpha": 113.85, "beta": 113.92, "gamma": 90.7}, "sites": [["Zn", "1a", 0, 0, 0], ["Ga", "1a", 0.5099, 0.4934, 0.0032], ["Ga", "1a", 0.7643, 0.2554, 0.5097], ["Se", "1a", 0.3805, 0.8648, 0.2775], ["S", "1a", 0.1361, 0.1239, 0.7465], ["S", "1a", 0.6237, 0.6164, 0.7463], ["S", "1a", 0.8846, 0.3821, 0.2589]], "relaxed_in": "r²SCAN", "starting_structure": "a calculated one from the Open Quantum Materials Database", "slab": {"atoms": 63, "thickness_A": 17.0, "surface_cell": {"a": 5.4, "b": 14.98, "gamma": 89.0}}}, "ground_state": {"method": "r²SCAN", "program": "dft", "energy_above_hull_meV_per_atom": 4, "magnetic_order": "none"}, "run_times": {"this_property": ["The learned potential PET-OMat, first guess at the structure, which DFT may not use (7 atoms): 8 s on 4 vCPUs (AMD EPYC).", "The learned potential PET-OMat, screening and relaxations of candidate slabs, 6 runs (at most 128 atoms): from 44 s (1 face) to 3.7 min (14 faces) on 16 vCPUs (AMD EPYC), summing to 8.1 min.", "r²SCAN single point, 20 runs: from 19 s (42 atoms, 8 k-points, cell with vacuum) to 2.3 min (42 atoms, 81 k-points, cell with vacuum) on 16 vCPUs (AMD EPYC), summing to 18 min.", "r²SCAN single point, 7 runs: from 10 s (7 atoms, 96 k-points) to 27 s (42 atoms, 3 k-points, cell with vacuum) on 4 vCPUs (AMD EPYC), summing to 96 s.", "r²SCAN relaxation in a fixed cell, 2 runs (6 k-points, cell with vacuum, 7 steps): 35 s (42 atoms) and 58 s (63 atoms) on 16 vCPUs (AMD EPYC).", "r²SCAN single point with band energies (63 atoms, 8 k-points, bands at 22 k-points, cell with vacuum): 2.0 min on 16 vCPUs (AMD EPYC).", "r²SCAN single point with band energies, 2 runs (7 atoms, bands at 1 k-point): 8 s (72 k-points) and 8 s (4×4×4 k-mesh) on 4 vCPUs (AMD EPYC).", "HSE06 single point, 2 runs: 13 s (7 atoms, 72 k-points) and 78 s (42 atoms, 3 k-points, cell with vacuum) on 16 vCPUs (AMD EPYC).", "Together these used 8.6 vCPU-hours.", "These runs were for 7 cuts of its faces together."]}}